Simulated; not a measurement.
{"property": "hyperfine couplings of a paramagnetic defect, as ESR and ENDOR would see them", "host": "hexagonal La₂O₃", "formula": "La2O3", "defect": "Ge on a site of La next to Ge on a site of La", "symbol": "Ge_La–Ge_La", "charge": 1, "spin_S": "1/2", "method": "Every coupling is calculated by DFT, and not measured, in the plane-wave PAW program VASP 6.6.1 (a patched build), with the tensors as in Szász, Hornos, Marsman and Gali (Phys. Rev. B 88, 075202). Each is under its method's name: the screened hybrid HSE06; DD-PBE0, an unscreened hybrid with a share of 1/ε∞ = 0.225 of exact exchange (with ε∞ from r²SCAN in our DFT code); the meta-GGA r²SCAN; or the GGA PBEsol. With less exact exchange a trapped carrier tends to spread further. The cell has 120 sites, on r²SCAN's lattice from our DFT code, with the Γ point alone, a cutoff of 400 eV and the PAW files Ge_d_GW, La_GW and O. The starting structure and the spin came from an earlier search over sites, shapes and spins, in r²SCAN and HSE06 in our DFT code. HSE06 relaxed it at that spin, aiming at forces under 0.05 eV/Å. Each method was then made self-consistent at that one structure and spin, from HSE06's orbitals. The contact term includes VASP's perturbative term for the core's polarisation at O, which VASP finds with a GGA's potential in every method. It leaves out the frozen core's polarisation at Ge and La. No quadrupole coupling is given for La, as the field gradient there depends too much on the PAW file or on spin–orbit coupling. The calculation is scalar-relativistic, with no spin–orbit coupling, and so has no g shift and no orbital term. It has no vibrations either. Nuclear spins, moments and abundances are from EasySpin's table, after Stone (IAEA INDC(NDS)-0658 and 0650).", "lab_check": "For nuclei other than transition-metal guests' own, the method passed its check against 73 measured couplings of 45 centres: HSE06's median error in a coupling's size was 7%, with 65 within 30%. DD-PBE0's was 7%, r²SCAN's 10% and PBEsol's 19%. HSE06's median error in 16 measured quadrupole couplings' sizes was 8%, and 58 of 71 centres had the point group of their source's model. Signs weren't checked, and many of the measured values were read from abstracts or from others' tables. Another 8 measured centres have no finished calculation.", "known_error": "In tests in HSE06 on a few centres, the largest coupling of the atom with the most spin changed by up to 7% in a cell twice as large (5 centres, in SiC, AlN, Si₃N₄ and HfO₂), by up to 3% with a higher cutoff and finer grids (9 centres), and by under 1% when relaxed further (10). In the first two of those tests, weaker couplings changed by up to 11% and 6%. All of those were at the Γ point. For five more centres in smaller cells of InGaZnO₄, In₂O₃ and ZnO, three of them at a mean-value point, the higher cutoff and finer grids changed none by over 4%. In narrower gaps the spin reaches further, and the errors are larger: for Se⁺ in Si, in PBEsol, 512 sites on a mesh changed the nearest Si's coupling by about 20%, and a weaker one by over a factor of two. Each PAW file was tested on a few small radicals or free ions, against all-electron X2C in PySCF in the same functional, with the coupling's operator by our own code. Each isotope below has VASP's error in a for the worst test with s-like spin, and for the worst with pure p or d spin, whose a comes from polarisation alone, where there was such a test. Those errors are percentages of the all-electron HSE06 value, and a positive one lies on the side away from zero. With p or d spin, much of r²SCAN's and PBEsol's difference from HSE06 in a is this error in the core's treatment, so b and the atoms' spins compare the functionals more fairly. The field gradients weren't tested in that way. Quadrupole couplings of B, Zn, Ga, Ge and In may be somewhat off. Searching 61 defects again, with three times the random moves, found a lower state at 7 of their 183 stable charges (4%).", "definitions": "Couplings are for H = S·A·I, with the state's whole spin S, and include the sign of the isotope's magnetic moment. The isotropic part a is the contact term. The axial part b is half of the dipolar principal value of largest size, so an axial tensor has a + 2b along its axis and a − b across it. At g = 2, 28.0 MHz splits a line by 1 mT. Vzz is the electric field gradient's principal value of largest size, and η is |Vxx − Vyy|/|Vzz|. In the methods other than HSE06, b and Vzz are from the principal values whose axes lie nearest to HSE06's. An atom's spin is the net spin, in electrons, of all the space that is nearer to it than to any other atom, so a vacancy's is shared among its neighbours. The parts by angular momentum are those within its PAW sphere, which misses much of a diffuse orbital and can take in some of a neighbour's. Places are in Å from the defect's middle. They and the axes are in the Cartesian frame of the primitive cell below. A small v is a vacancy.", "notes": ["In the search this charge was never the lowest, at any Fermi level in the gap, so it would be seen only out of equilibrium, as after light or irradiation."], "structure_in_HSE06": {"in_words": "One Ge lies 0.79 Å from a 7-fold site of La, with 4 O at 1.75 to 1.79 Å. One Ge lies 0.66 Å from a 7-fold site of La, with 3 O at 1.80 to 1.87 Å. Those two atoms are 3.76 Å apart. Of the host's other atoms, these have drawn together: La–O from 3.68 to 3.09 Å.", "atoms_as_element_x_y_z_spin": ["Ge 1.22 0.70 -1.25 0.00", "Ge -1.22 -0.70 1.25 0.49", "O -0.17 -0.10 -1.98 0.00", "O 1.28 2.47 -1.48 0.00", "O 2.78 -0.14 -1.44 0.00", "O 1.08 0.63 0.53 0.05", "O -0.77 -2.20 0.37 0.10", "O -2.29 0.44 0.36 0.10", "O -2.50 -1.42 2.41 0.14", "O -0.77 2.26 2.67 0.03", "O 1.55 -1.74 2.74 0.03", "La 3.19 -0.43 1.18 0.00", "La 1.21 2.96 1.20 0.00", "La -4.63 -0.35 1.03 0.00", "La -2.65 -3.82 1.03 0.00", "La -2.59 0.84 4.09 0.00", "La -0.58 -2.65 4.11 0.00", "O -0.67 -0.36 4.75 0.01", "O 1.41 -2.00 -3.60 0.00", "O -1.03 2.16 -3.67 0.00", "O 3.64 2.04 -3.60 0.00"]}, "spin_on_all_atoms_by_element": {"HSE06": {"Ge": 0.49, "La": 0.03, "O": 0.48}, "DD-PBE0": {"Ge": 0.49, "La": 0.03, "O": 0.48}, "r²SCAN": {"Ge": 0.48, "La": 0.03, "O": 0.49}, "PBEsol": {"Ge": 0.44, "La": 0.05, "O": 0.51}}, "isotopes": {"⁷³Ge": {"I": "9/2", "γ/2π_MHz/T": -1.49, "Q_barn": -0.19, "natural_abundance_percent": 7.73, "tests_on_radicals": {"with s-like spin": {"all_electron_a_in_HSE06_MHz": -209, "VASP's_error_percent": {"HSE06": -3, "r²SCAN": -4, "PBEsol": 0}}, "with pure p spin": {"all_electron_a_in_HSE06_MHz": -60.2, "VASP's_error_percent": {"HSE06": -12, "r²SCAN": -18, "PBEsol": 1}}, "VASP's_error_in_b_in_HSE06_percent": -1}}, "¹⁷O": {"I": "5/2", "γ/2π_MHz/T": -5.774, "Q_barn": -0.0256, "natural_abundance_percent": 0.038, "tests_on_radicals": {"with s-like spin": {"all_electron_a_in_HSE06_MHz": -275, "VASP's_error_percent": {"HSE06": 3, "r²SCAN": 15, "PBEsol": 6}}, "with pure p spin": {"all_electron_a_in_HSE06_MHz": -58.8, "VASP's_error_percent": {"HSE06": 5, "r²SCAN": 69, "PBEsol": 19}}, "VASP's_error_in_b_in_HSE06_percent": 2}}, "¹³⁹La": {"I": "7/2", "γ/2π_MHz/T": 6.061, "Q_barn": 0.2, "natural_abundance_percent": 99.91, "tests_on_radicals": {"with pure d spin": "none", "with s-like spin": {"all_electron_a_in_HSE06_MHz": 2920, "VASP's_error_percent": {"HSE06": -8, "r²SCAN": -11, "PBEsol": -17}}, "VASP's_error_in_b_in_HSE06_percent": -2}}}, "about_the_shells": "No symmetry was imposed on the runs. The approximate point group has those of the crystal's operations that keep the nearby atoms within 0.07 Å (0.2 Å in a flexible network, if its bonds match), and the main spins and their couplings within 15%, in HSE06 or on a mesh if one was run. Spins and tensors are averaged over it, since the supercell and its k-point often have less symmetry than the defect. Where they split like nuclei by more than that, the group found is too low. A shell is the nuclei of one element that lie about as far from the defect's middle and whose principal values match within about 5% of the largest, by symmetry or by chance. Its values are their mean, and its place, neighbours and axis are those of one of them. Only the defect's own atoms, those with the most spin and the most strongly coupled are given, and none that lies nearly as close to the defect's image in the next cell. The values are for one frozen structure, whose spin can be gathered on fewer atoms than ESR finds. A real centre that hops or tunnels between like distortions shows their average, and one on another of the host's sites may differ.", "approximate_point_group": "C1", "shells": [{"nucleus": "⁷³Ge", "count": 1, "role": "the defect's own and the one with the most spin in HSE06", "place_Å": "-1.22 -0.70 1.25", "neighbours": "3 O at 1.80 to 1.87 Å", "spin_on_each_atom": {"HSE06": 0.494, "DD-PBE0": 0.487, "r²SCAN": 0.478, "PBEsol": 0.437}, "spin_in_its_sphere_in_HSE06": {"s": 0.175, "p": 0.158, "d": 0.006}, "isotropic_a_MHz": {"HSE06": -616, "DD-PBE0": -613, "r²SCAN": -602, "PBEsol": -570}, "axial_b_MHz": {"HSE06": -19.3, "DD-PBE0": -19.1, "r²SCAN": -18.5, "PBEsol": -15.8}, "principal_values_in_HSE06_MHz": [-654, -597, -596], "axis_of_b_in_HSE06": "0.74 0.43 0.52", "quadrupole_coupling_eQVzz/h_MHz": {"HSE06": -27.5, "DD-PBE0": -27.1, "r²SCAN": -26.4, "PBEsol": -23.1}, "η_in_HSE06": 0.26}, {"nucleus": "⁷³Ge", "count": 1, "role": "the defect's own", "place_Å": "1.22 0.70 -1.25", "from_the_nearest_atom_with_the_most_spin_Å": 3.76, "neighbours": "4 O at 1.75 to 1.79 Å", "spin_on_each_atom": {"HSE06": 0.001, "DD-PBE0": 0.001, "r²SCAN": 0.001, "PBEsol": 0.002}, "spin_in_its_sphere_in_HSE06": {"p": 0.001}, "isotropic_a_MHz": {"HSE06": -0.38, "DD-PBE0": -0.42, "r²SCAN": -0.55, "PBEsol": -1.02}, "axial_b_MHz": {"HSE06": -0.15, "DD-PBE0": -0.15, "r²SCAN": -0.16, "PBEsol": -0.15}, "principal_values_in_HSE06_MHz": [-0.67, -0.26, -0.2], "axis_of_b_in_HSE06": "0.28 0.17 0.95", "quadrupole_coupling_eQVzz/h_MHz": {"HSE06": -21.2, "DD-PBE0": -21.0, "r²SCAN": -19.7, "PBEsol": -18.9}, "η_in_HSE06": 0.76}, {"nucleus": "¹⁷O", "count": 1, "place_Å": "-2.50 -1.42 2.41", "from_the_nearest_atom_with_the_most_spin_Å": 1.87, "neighbours": "1 Ge at 1.87 Å and 5 La at 2.76 to 3.03 Å", "spin_on_each_atom": {"HSE06": 0.136, "DD-PBE0": 0.137, "r²SCAN": 0.136, "PBEsol": 0.136}, "spin_in_its_sphere_in_HSE06": {"s": 0.006, "p": 0.111}, "isotropic_a_MHz": {"HSE06": -48.7, "DD-PBE0": -48.0, "r²SCAN": -53.5, "PBEsol": -42.6}, "core's_part_of_a_in_HSE06_MHz": 18.3, "axial_b_MHz": {"HSE06": -22.2, "DD-PBE0": -22.3, "r²SCAN": -22.3, "PBEsol": -20.5}, "principal_values_in_HSE06_MHz": [-93.1, -26.5, -26.4], "axis_of_b_in_HSE06": "0.86 0.49 -0.11", "quadrupole_coupling_eQVzz/h_MHz": {"HSE06": -4.59, "DD-PBE0": -4.58, "r²SCAN": -4.54, "PBEsol": -4.26}, "η_in_HSE06": 0.01}, {"nucleus": "¹⁷O", "count": 2, "place_Å": "-0.77 -2.20 0.37", "from_the_nearest_atom_with_the_most_spin_Å": 1.8, "neighbours": "1 Ge at 1.80 Å and 3 La at 2.52 to 2.72 Å", "spin_on_each_atom": {"HSE06": 0.096, "DD-PBE0": 0.097, "r²SCAN": 0.097, "PBEsol": 0.099}, "spin_in_its_sphere_in_HSE06": {"s": 0.005, "p": 0.08}, "isotropic_a_MHz": {"HSE06": -40.6, "DD-PBE0": -40.3, "r²SCAN": -43.8, "PBEsol": -37.8}, "core's_part_of_a_in_HSE06_MHz": 13.1, "axial_b_MHz": {"HSE06": -16.6, "DD-PBE0": -16.7, "r²SCAN": -16.7, "PBEsol": -15.7}, "principal_values_in_HSE06_MHz": [-73.9, -24.0, -23.8], "axis_of_b_in_HSE06": "0.28 0.78 0.57", "quadrupole_coupling_eQVzz/h_MHz": {"HSE06": -5.2, "DD-PBE0": -5.17, "r²SCAN": -5.0, "PBEsol": -4.81}, "η_in_HSE06": 0.17}, {"nucleus": "¹⁷O", "count": 1, "place_Å": "1.08 0.63 0.53", "from_the_nearest_atom_with_the_most_spin_Å": 2.74, "neighbours": "1 Ge at 1.79 Å and 2 La at 2.44 to 2.45 Å", "spin_on_each_atom": {"HSE06": 0.055, "DD-PBE0": 0.055, "r²SCAN": 0.056, "PBEsol": 0.059}, "spin_in_its_sphere_in_HSE06": {"s": 0.005, "p": 0.033}, "isotropic_a_MHz": {"HSE06": -43.1, "DD-PBE0": -42.8, "r²SCAN": -46.0, "PBEsol": -38.4}, "core's_part_of_a_in_HSE06_MHz": 4.91, "axial_b_MHz": {"HSE06": -6.68, "DD-PBE0": -6.75, "r²SCAN": -7.13, "PBEsol": -6.96}, "principal_values_in_HSE06_MHz": [-56.5, -36.5, -36.4], "axis_of_b_in_HSE06": "0.81 0.47 -0.36", "quadrupole_coupling_eQVzz/h_MHz": {"HSE06": -4.41, "DD-PBE0": -4.41, "r²SCAN": -4.31, "PBEsol": -4.19}, "η_in_HSE06": 0.4}, {"nucleus": "¹³⁹La", "count": 2, "place_Å": "-4.63 -0.35 1.03", "from_the_nearest_atom_with_the_most_spin_Å": 3.44, "neighbours": "7 O at 2.34 to 2.76 Å", "spin_on_each_atom": {"HSE06": 0.002, "DD-PBE0": 0.003, "r²SCAN": 0.003, "PBEsol": 0.005}, "spin_in_its_sphere_in_HSE06": {"f": 0.001}, "isotropic_a_MHz": {"HSE06": 16.7, "DD-PBE0": 17.3, "r²SCAN": 18.6, "PBEsol": 22.6}, "axial_b_MHz": {"HSE06": 1.94, "DD-PBE0": 1.99, "r²SCAN": 2.04, "PBEsol": 2.43}, "principal_values_in_HSE06_MHz": [20.6, 15.6, 14.0], "axis_of_b_in_HSE06": "0.98 0.07 0.20"}, {"nucleus": "¹⁷O", "count": 2, "place_Å": "1.55 -1.74 2.74", "from_the_nearest_atom_with_the_most_spin_Å": 3.31, "neighbours": "5 La at 2.42 to 2.82 Å", "spin_on_each_atom": {"HSE06": 0.03, "DD-PBE0": 0.03, "r²SCAN": 0.032, "PBEsol": 0.034}, "spin_in_its_sphere_in_HSE06": {"s": 0.001, "p": 0.019}, "isotropic_a_MHz": {"HSE06": -10.2, "DD-PBE0": -10.0, "r²SCAN": -11.7, "PBEsol": -8.45}, "core's_part_of_a_in_HSE06_MHz": 3.02, "axial_b_MHz": {"HSE06": -3.7, "DD-PBE0": -3.76, "r²SCAN": -4.2, "PBEsol": -4.1}, "principal_values_in_HSE06_MHz": [-17.6, -6.54, -6.49], "axis_of_b_in_HSE06": "0.80 -0.46 0.39", "quadrupole_coupling_eQVzz/h_MHz": {"HSE06": 1.24, "DD-PBE0": 1.23, "r²SCAN": 1.08, "PBEsol": 1.07}, "η_in_HSE06": 0.16}, {"nucleus": "¹³⁹La", "count": 1, "place_Å": "-4.68 -2.67 4.10", "from_the_nearest_atom_with_the_most_spin_Å": 4.89, "neighbours": "7 O at 2.31 to 3.03 Å", "spin_on_each_atom": {"HSE06": 0.004, "DD-PBE0": 0.004, "r²SCAN": 0.005, "PBEsol": 0.006}, "spin_in_its_sphere_in_HSE06": {"p": 0.001, "d": 0.001}, "isotropic_a_MHz": {"HSE06": 13.0, "DD-PBE0": 13.4, "r²SCAN": 15.6, "PBEsol": 18.5}, "axial_b_MHz": {"HSE06": 2.37, "DD-PBE0": 2.43, "r²SCAN": 2.7, "PBEsol": 2.81}, "principal_values_in_HSE06_MHz": [17.8, 10.7, 10.6], "axis_of_b_in_HSE06": "0.66 0.39 -0.65"}], "agreement_between_methods": {"about": "Each is against HSE06. The overlap is 1 − Σ|s − s′|/Σ(|s| + |s′|) over all atoms, and is 1 where their spins are the same. The counts and the mean are over the shells above that have a principal value of 5 MHz or more in HSE06, and the mean is of the changes' sizes, in the principal value whose axis lies nearest to that of HSE06's largest. DD-PBE0 has nearly HSE06's share of exact exchange in this host, so their agreement is little test.", "DD-PBE0": {"overlap_of_the_atoms'_spins": 0.99, "shells_with_the_same_sign_of_a": "7 of 7", "same_strongest_shell": true, "mean_change_in_the_largest_principal_value_percent": 1}, "r²SCAN": {"overlap_of_the_atoms'_spins": 0.98, "shells_with_the_same_sign_of_a": "7 of 7", "same_strongest_shell": true, "mean_change_in_the_largest_principal_value_percent": 9}, "PBEsol": {"overlap_of_the_atoms'_spins": 0.94, "shells_with_the_same_sign_of_a": "7 of 7", "same_strongest_shell": true, "mean_change_in_the_largest_principal_value_percent": 15}}, "host_crystal": {"space_group": "P-3m1", "primitive_cell_Å": ["3.9352 0.0000 0.0000", "-1.9676 3.4080 0.0000", "0.0000 0.0000 6.1270"], "supercell_matrix": [[2, 4, 0], [2, -2, 0], [-1, -2, -2]], "nearest_image_Å": 13.6}, "run_times": ["a rough start in PBEsol or PBEsol+U, an HSE06 relaxation, and the couplings in HSE06 and then in the three other methods, in VASP (120 atoms): 11,868 s on 16 vCPUs (AMD EPYC)."]}